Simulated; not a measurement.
{"formula": "CaRuIrP2", "space_group": "I-4m2", "property": "Mössbauer parameters", "of": {"nucleus": "99Ru"}, "method": {"name": "r²SCAN", "program": "dft", "known_error": "In our tests its isomer shifts missed 11 measured ones by 0.06 mm/s on average, of a range of 1.9."}, "notes": ["The parameters are for atoms at rest. Velocities are for the γ ray of 89.4 keV. The coupling is eQVzz, for the excited level's tabulated quadrupole moment Q of +231 mb (Stone, IAEA, INDC(NDS)-0833, 2021).", "The isomer shift is against Ru metal, from the density at the nucleus by a straight line that is fitted to the measured shifts of 11 sites. Four of those are complex ions, which we calculated in salts of our own choice. We haven't compared this nucleus's calculated couplings with measured ones.", "Spin–orbit coupling is left out, which can move the gradients at and beside Ir. In our tests it moved some heavy elements' by next to nothing, and Bi's in Bi₂Se₃ by over half."], "values": {"sites": {"Ru": {"isomer_shift_mm_per_s": -0.51, "quadrupole_coupling_mm_per_s": -0.21, "Vzz_1e21_V_per_m2": -2.71, "asymmetry": 0, "Vzz_axis": "along c"}}}, "structure": {"cell": {"a": 4.021, "c": 9.838}, "sites": [["Ca", "2a", 0, 0, 0], ["Ru", "2c", 0, 0.5, 0.25], ["Ir", "2d", 0, 0.5, 0.75], ["P", "4e", 0, 0, 0.3744]], "relaxed_in": "r²SCAN", "starting_structure": "a calculated one from the Alexandria database"}, "ground_state": {"method": "r²SCAN", "program": "dft", "energy_above_hull_meV_per_atom": 53, "magnetic_order": "none"}, "notes_on_the_results": {"notes": ["By Löwdin's projections, Ru's d orbitals hold 7.54 electrons, and dxy + dx²−y² − (dxz + dyz)/2 − dz² is −0.23, with z along the axis of Vzz. These counts move charge from anions to cations, so they compare only between sites with like neighbours, and to about 0.03 electron. A positive imbalance makes Vzz more positive, but uneven p orbitals, which aren't counted, often outweigh it."]}, "run_times": {"this_property": ["r²SCAN single point with electric field gradients, 2 runs (5 atoms): 25 s (2,304 k-points) and 44 s (4,800 k-points) on 4 vCPUs (Intel Xeon).", "r²SCAN single point (5 atoms, 1,125 k-points): 19 s on 4 vCPUs (Intel Xeon).", "Together these used 5.9 vCPU-minutes."]}}